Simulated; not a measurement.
{"formula": "Rh5PdSn3", "space_group": "P6_3/mcm", "property": "optical response and colour of a metal", "method": {"name": "r²SCAN", "program": "dft", "known_error": "In our tests on 21 metals, its reflectance near 633 nm missed the measured one by 4 percentage points in the median, but by 19 to 28 in copper, TiN and AuAl₂, and in an earlier test by 38 in VN."}, "notes": ["The spectrum is that of independent particles, without local fields or spin–orbit coupling. The free electrons' damping isn't calculated, but taken as 0.1 eV. The transitions between bands are smeared by 0.1 eV, and their lifetimes, which would smooth peaks and dips, are left out.", "A reflectance is a flat surface's at normal incidence, and the colour is that of its mirror reflection in daylight. They and ε are means over polarisations. The film is free-standing and has that mean ε, and the sunlight is AM1.5G. The sphere is far smaller than the wavelength, and a value for a range is a mean over photon energy.", "The lowest plasmon is taken as the first energy at which ε₁ rises through zero with an ε₂ under 2, or under 5 if that zero is sharp. The strongest peak of energy loss can lie far higher. Over 8 eV ε₁ often grazes zero, so the plasmon can be many eV wide, and another zero could have counted. Its energy hasn't been tested against measurement."], "structure": {"cell": {"a": 7.743, "c": 5.533}, "sites": [["Rh", "4d", "1/3", "2/3", 0], ["Rh", "6g", 0.3226, 0, 0.25], ["Pd", "2b", 0, 0, 0], ["Sn", "6g", 0.6539, 0, 0.25]], "relaxed_in": "r²SCAN", "starting_structure": "a calculated one from the Alexandria database"}, "values": {"unscreened_plasma_energy_of_free_electrons_eV": 2.98, "least_unscreened_plasma_energy_over_polarisations_eV": 2.34, "polarisation_of_plasmon_and_onset": "across c", "lowest_plasmon_eV": 17.33, "interband_onset_eV": null, "reflectance_percent": {"450 nm": 45, "550 nm": 53, "633 nm": 58, "650 nm": 58}, "permittivity_at_633_nm": {"ε1": -4.1, "ε2": 19}, "interband_ε2": {"0.5 eV": 66, "0.75 eV": 37, "1 eV": 38, "1.25 eV": 31, "1.5 eV": 27, "2 eV": 19, "3 eV": 12, "5 eV": 8.9}, "plasmonic_quality_−ε1/ε2_at_633_nm": 0.21, "colour_CIELAB": {"L*": 78, "a*": 2, "b*": 7, "C*": 8}, "sunlight_absorbed_by_an_opaque_piece_percent": 42, "daylight_through_a_10_nm_film_percent": 28, "width_of_hyperbolic_range_eV": 0.0, "absorption_of_a_small_sphere_in_water_um2_per_um3": {"400 to 700 nm": 18, "700 to 1350 nm": 5.0}, "mean_interband_ε2_from_800_to_2500_nm": 37}, "ground_state": {"method": "r²SCAN", "program": "dft", "energy_above_hull_meV_per_atom": 37, "magnetic_order": "none", "kind_of_order_is_decided_in_this_method": false}, "notes_on_the_results": {"notes": ["The free electrons' plasma energy is 2.98 eV (3.2 across c and 2.3 along c). The plasmon is given for light polarised across c, where the crystal conducts best. That polarisation's ε₁ first rises through zero at 2.70 eV, but with an ε₂ of 13 that is too damped to count as a plasmon. The lowest zero that is sharp, or has little loss, is the plasmon at 17.33 eV.", "For light polarised across c, the ε₂ of the transitions between bands is already over 1 at 0.3 eV, the lowest energy that is looked at, so no onset is given. A clear window, in which it stays under 1 just above the plasmon, is looked for only where the plasmon lies under 5 eV.", "At 633 nm, depending on the polarisation, it reflects 57% across c and 59% along c, a contrast of 2 points.", "The absorption of a small sphere of it in water has no strong, clear peak between 0.5 and 5 eV, but rises to 42 μm² per μm³ by 5 eV. The sphere's plasmon needs ε₁ near −3.5 and a small ε₂.", "From 2.82 eV to 3.49 eV, ε₁ is negative for one polarisation and positive for another, and that is the widest of several such stretches. But to count as hyperbolic it has to be larger in size than ε₂ in both, and no such range is 0.05 eV wide. Within that stretch it comes nearest at 3.34 eV, where ε is −0.75 + 9.5i across c and 0.85 + 11i along c."]}, "run_times": {"this_property": ["r²SCAN single point with independent-particle optics (18 atoms, 288 k-points, 295 bands, k·p interpolation between the k-points): 7.3 min on 4 vCPUs (Intel Xeon)."]}}